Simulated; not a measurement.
{"formula": "Sr7SnN6", "space_group": "Pbcn", "property": "effective masses", "method": {"name": "r²SCAN without spin–orbit coupling or phonons, as the bare bands' conductivity masses, averaged over each edge's carriers at 300 K", "program": "The DFT code and BoltzTraP2 26.3.1", "known_error": "We have no test on bands as narrow as its holes', whose masses depend strongly on the functional, and whose real carriers often hop as small polarons, while in our tests the electrons' masses of 12 semiconductors were 8% off HSE06's."}, "notes": ["A carrier's mass is the harmonic mean over directions.", "The distance to the next band is the least at one k-point, among the states within 0.1 eV of the edge.", "Coordinates of k are in the reciprocal axes of the conventional cell.", "The remaining notes are on the crystal's structure and ground state.", "The gap in r²SCAN is typically 20 to 30% too narrow, by our tests."], "structure": {"cell": {"a": 11.758, "b": 6.643, "c": 14.096}, "sites": [["Sr", "4c", 0, 0.0612, 0.25], ["Sr", "8d", 0.0355, 0.2308, 0.5212], ["Sr", "8d", 0.2079, 0.3976, 0.1149], ["Sr", "8d", 0.2337, 0.3437, 0.8723], ["Sn", "4c", 0, 0.5661, 0.25], ["N", "8d", 0.0573, 0.3819, 0.3601], ["N", "8d", 0.1336, 0.2471, 0.7038], ["N", "8d", 0.165, 0.0931, 0.9938]], "relaxed_in": "r²SCAN", "starting_structure": "a calculated one from the Materials Project"}, "values": {"electron_mass_mₑ": 0.28, "electron_masses_by_direction_mₑ": {"along b": 0.27, "along c": 0.29, "along a": 0.29}, "electron_density_of_states_mass_mₑ": 0.28, "effective_density_of_conduction_states_at_300_K_per_cm3": 3.6e+18, "conduction_bottom_at": "Γ", "distance_to_the_next_conduction_band_eV": 0.99, "hole_mass_mₑ": 7.2, "hole_masses_by_direction_mₑ": {"along c": 4.9, "along b": 8.7, "along a": 10}, "hole_density_of_states_mass_mₑ": 8.3, "effective_density_of_valence_states_at_300_K_per_cm3": 6e+20, "valence_top_at": "near k = (0, 0.33, 0)", "distance_to_the_next_valence_band_eV": 0.0}, "ground_state": {"method": "r²SCAN", "program": "dft", "energy_above_hull_meV_per_atom": 28, "magnetic_order": "none"}, "run_times": {"this_property": ["r²SCAN single point with band energies, 7 runs (56 atoms, 8 k-points): from 18 s (bands at 1 k-point) to 6.5 min (bands at 320 k-points) on 16 vCPUs, summing to 12 min.", "BoltzTraP2, band interpolation and Boltzmann transport (56 atoms, 23 bands, 229 irreducible k-points): 12 s on 4 vCPUs (AMD EPYC).", "Together these used 3.2 vCPU-hours."]}}